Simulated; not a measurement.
{"formula": "RbPO3", "space_group": "P2_1/c", "property": "orbital make-up of the electronic states", "method": {"name": "r²SCAN, with Löwdin's projections of the states", "program": "our DFT code", "known_error": "In our tests on 61 crystals, our DFT code and VASP agreed within 0.05 eV on a centre and 1 point on a share nine times in ten, but another choice of orbitals often changes a share by 10 to 60% of itself, and typically moves a centre by 0.1 eV, or by 0.3 for an early metal's d and 0.7 for a metal's p."}, "notes": ["Our DFT code projects the states on free atoms' orbitals, made orthogonal by Löwdin's method, and our own script averages over energy, so counts and shares are approximate.", "A shell's centre is the mean energy of the middle 80% of its filled states, over all its element's atoms, and its marks are the means around their 10% and 90% points. Its count includes its share of the bonds, so a formally empty shell has one too.", "What a shell has below the lowest energy that is counted, as in the 2s bands of N, O and F, is left out, so its count can be short.", "Energies are from the valence-band top, and states are counted down to −12 eV, or −17 for Rb 4p. A shell may have gaps between its marks, so its centre is a mean and needn't be a level. Weight in a distant band can pull a mark far out, and the centre too.", "The shares of the highest filled and the lowest empty state are means over any states that are degenerate with them. Those within 0.3 eV can differ, since a flatter band nearby can outweigh that state.", "These states are calculated without spin–orbit coupling, which would split Rb 4p.", "The remaining notes are on the crystal's structure and ground state.", "The gap in r²SCAN is typically 20 to 30% too narrow, by our tests."], "caution": "Some of these results are doubtful; see the notes after them.", "values": {"filled_shells": {"Rb 4p": {"electrons_per_atom": 6.0, "centre_eV": -7.94, "lower_mark_eV": -8.1, "upper_mark_eV": -7.7}, "P 3p": {"electrons_per_atom": 1.2, "centre_eV": -5.07, "lower_mark_eV": -9.3, "upper_mark_eV": -1.4}, "O 2p": {"electrons_per_atom": 5.0, "centre_eV": -2.28, "lower_mark_eV": -6.5, "upper_mark_eV": -0.2}}, "shares_within_0.3_eV_of_the_valence_band_top_percent": {"O 2p": 96, "P 3p": 1, "the rest": 3}, "shares_within_0.3_eV_of_the_conduction_band_bottom_percent": {"O 2p": 3, "the rest": 97}, "shares_of_the_highest_filled_state_percent": {"O 2p": 96, "P 3p": 1, "the rest": 3}, "shares_of_the_lowest_empty_state_percent": {"O 2p": 2, "the rest": 98}}, "structure": {"cell": {"a": 6.49, "b": 4.234, "c": 13.142, "beta": 113.26}, "sites": [["Rb", "4e", 0.186, 0.1393, 0.4084], ["P", "4e", 0.3607, 0.507, 0.679], ["O", "4e", 0.1516, 0.1432, 0.1767], ["O", "4e", 0.3647, 0.6596, 0.5779], ["O", "4e", 0.4349, 0.7447, 0.2811]], "relaxed_in": "r²SCAN", "starting_structure": "a measured one from the Crystallography Open Database"}, "ground_state": {"method": "r²SCAN", "program": "our DFT code", "energy_above_hull_meV_per_atom": 0, "magnetic_order": "none"}, "notes_on_the_results": {"notes": ["The highest energy at which Rb 4p holds most of the states is −7.70 eV, with no empty range between that and the next filled states.", "The rest of the states lies in shells that aren't named, such as most elements' outer s, or in no orbital, as between the atoms. At the conduction-band bottom it is so large that the named shells are a poor description. Most metals' empty p shells aren't projected on, so their neighbours' counts and shares take in part of that weight."]}, "run_times": {"this_property": ["Our DFT code, r²SCAN single point with density of states (20 atoms, 72 k-points, 585-point k-mesh for the density of states): 31 s on 16 vCPUs (AMD EPYC)."]}}